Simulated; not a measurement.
{"formula": "Ta2O5", "space_group": "Pmma", "property": "surface energy and band edges", "of": {"face": "(1 0 2)", "termination": "half a plane of TaO, with O at 0.33 Å beneath it as cut"}, "method": {"name": "r²SCAN on a slab, with HSE06 for the band edges that are marked so", "program": "dft", "known_error": "In our tests on ten faces, ionisation energies were on average 0.4 eV off in HSE06 and 0.8 in r²SCAN, and up to 1.1 and 1.7 too low (MgO), and seven faces' affinities 0.3 and 0.4 eV off on average, and up to 0.9 and 1.2; the surface energy is untested."}, "notes": ["The band edges are the crystal's own, and leave out the face's states in the gap.", "The cut leaves half of one plane on each side, and a face that ends in a whole plane can have very different values.", "The cut breaks 13.1 Ta–O (1.99 to 2.50 Å) bonds per nm², for the two new faces together.", "The slab is bare and stoichiometric. A learned potential (PET-OMat) chose its cut and starting positions, from which r²SCAN relaxed it, with its middle held. A reconstruction may have been missed.", "The values leave out spin–orbit coupling.", "The remaining notes are on the crystal's structure and ground state.", "The gap in r²SCAN is typically 20 to 30% too narrow, by our tests."], "caution": "Some of these results are doubtful; see the notes after them.", "values": {"surface_energy_J_per_m2": null, "ionisation_energy_eV": 6.18, "electron_affinity_eV": 3.67, "ionisation_energy_hse06_eV": 6.88, "electron_affinity_hse06_eV": 3.38, "gap_at_face_eV": 0.99, "filled_surface_states_above_valence_top_eV": 0.97, "empty_surface_states_below_conduction_bottom_eV": 0.55, "tensile_surface_stress_averaged_over_directions_N_per_m": 4.0, "outer_atoms_move_out_from_slab_middle_A": {"Ta": -0.12, "O": 0.51}}, "measured": ["Measured on Ta2O5 (phase not stated): electron affinity 3.3 eV."], "structure": {"cell": {"a": 7.337, "b": 3.841, "c": 6.178}, "sites": [["Ta", "2a", 0, 0, 0], ["Ta", "2e", 0.25, 0, 0.4677], ["O", "2b", 0, 0.5, 0], ["O", "2e", 0.25, 0, 0.1238], ["O", "2f", 0.25, 0.5, 0.4335], ["O", "4i", 0.0644, 0, 0.6871]], "relaxed_in": "r²SCAN", "starting_structure": "a calculated one from the Materials Project", "slab": {"atoms": 168, "thickness_A": 17.1, "surface_cell": {"a": 3.84, "b": 31.84, "gamma": 90.0}}}, "ground_state": {"method": "r²SCAN", "program": "dft", "energy_above_hull_meV_per_atom": 43, "magnetic_order": "none"}, "notes_on_the_results": {"notes": ["Relaxed in a learned potential, the crystal would itself distort in this face's cell. That may have lowered the surface energy by up to 0.14 J/m², so it isn't given as a value. The slab's free planes may have distorted too, so its other values are less sure.", "Relaxing forms new Ta–O bonds of 1.91 Å in place of severed ones.", "Another cut of this face, which the learned potential puts about as low or lower, wasn't calculated to the end or failed a check.", "The remaining notes are on the crystal's structure and ground state.", "The crystal lies 43 meV per atom above another structure of this formula, one built by analogy with a form of Nb₂O₅, in space group C2/c.", "Another structure of this formula, one from the Materials Project in space group C2/m, lies 29 meV per atom below the crystal."]}, "run_times": {"this_property": ["The learned potential PET-OMat, first guess at the structure, which DFT may not use (14 atoms): 14 s on 4 vCPUs (Intel Xeon).", "The learned potential PET-OMat, screening and relaxations of candidate slabs, 4 runs (at most 128 atoms): from 84 s (1 face) to 10 min (14 faces) on 16 vCPUs, summing to 16 min.", "r²SCAN single point, 19 runs: from 19 s (84 atoms, 4 k-points, cell with vacuum) to 7.5 min (112 atoms, 48 k-points, cell with vacuum) on 16 vCPUs (AMD EPYC), summing to 29 min.", "r²SCAN single point, 4 runs: from 10 s (14 atoms, 60 k-points) to 21 s (28 atoms, 54 k-points) on 4 vCPUs (AMD EPYC), summing to 53 s.", "r²SCAN relaxation in a fixed cell, 8 runs (cell with vacuum): from 42 s (84 atoms, 5 k-points, 8 steps) to 3.2 min (112 atoms, 6 k-points, 16 steps) on 16 vCPUs (AMD EPYC), summing to 14 min.", "r²SCAN single point with band energies, 4 runs (6 k-points, cell with vacuum): from 89 s (126 atoms, bands at 15 k-points) to 3.0 min (168 atoms, bands at 15 k-points) on 16 vCPUs (AMD EPYC), summing to 8.4 min.", "r²SCAN single point with band energies, 2 runs (14 atoms, bands at 1 k-point): 7 s (54 k-points) and 8 s (72 k-points) on 4 vCPUs (AMD EPYC).", "HSE06 single point with band energies (14 atoms, 72 k-points, bands at 1 k-point): 17 s on 16 vCPUs (AMD EPYC).", "HSE06 single point, 3 runs (4 k-points, cell with vacuum): from 88 s (70 atoms) to 6.5 min (112 atoms) on 16 vCPUs (AMD EPYC), summing to 12 min.", "Together these used 21 vCPU-hours.", "These runs were for 5 cuts of its faces together."]}}